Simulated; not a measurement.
{"formula": "V2IrN", "space_group": "R3m", "property": "optical response and colour of a metal", "method": {"name": "r²SCAN", "program": "dft", "known_error": "In our tests on 21 metals, its reflectance near 633 nm missed the measured one by 4 percentage points in the median, but by 19 to 28 in copper, TiN and AuAl₂, and in an earlier test by 38 in VN."}, "notes": ["The spectrum is that of independent particles, without local fields or spin–orbit coupling. The free electrons' damping isn't calculated, but taken as 0.1 eV. The transitions between bands are smeared by 0.1 eV, and their lifetimes, which would smooth peaks and dips, are left out.", "A reflectance is a flat surface's at normal incidence, and the colour is that of its mirror reflection in daylight. They and ε are means over polarisations. The film is free-standing and has that mean ε, and the sunlight is AM1.5G. The sphere is far smaller than the wavelength, and a value for a range is a mean over photon energy.", "The lowest plasmon is taken as the first energy at which ε₁ rises through zero with an ε₂ under 2, or under 5 if that zero is sharp. The strongest peak of energy loss can lie far higher. Over 8 eV ε₁ often grazes zero, so the plasmon can be many eV wide, and another zero could have counted. Its energy hasn't been tested against measurement."], "structure": {"cell": {"a": 2.815, "c": 19.535}, "sites": [["V", "3a", 0, 0, 0], ["V", "3a", 0, 0, 0.2179], ["Ir", "3a", 0, 0, 0.441], ["N", "3a", 0, 0, 0.6084]], "relaxed_in": "r²SCAN", "starting_structure": "a calculated one from the Alexandria database"}, "values": {"unscreened_plasma_energy_of_free_electrons_eV": 4.65, "least_unscreened_plasma_energy_over_polarisations_eV": 3.33, "polarisation_of_plasmon_and_onset": "across c", "lowest_plasmon_eV": 12.91, "interband_onset_eV": null, "reflectance_percent": {"450 nm": 67, "550 nm": 67, "633 nm": 62, "650 nm": 62}, "permittivity_at_633_nm": {"ε1": 4.9, "ε2": 38}, "interband_ε2": {"0.5 eV": 89, "0.75 eV": 64, "1 eV": 50, "1.25 eV": 37, "1.5 eV": 40, "2 eV": 39, "3 eV": 21, "5 eV": 9.0}, "colour_CIELAB": {"L*": 85, "a*": -1, "b*": -1, "C*": 2}, "sunlight_absorbed_by_an_opaque_piece_percent": 34, "daylight_through_a_10_nm_film_percent": 10, "width_of_hyperbolic_range_eV": 0.0, "absorption_of_a_small_sphere_in_water_um2_per_um3": {"400 to 700 nm": 8.1, "700 to 1350 nm": 3.3}, "mean_interband_ε2_from_800_to_2500_nm": 54}, "ground_state": {"method": "r²SCAN", "program": "dft", "energy_above_hull_meV_per_atom": 55, "magnetic_order": "none"}, "notes_on_the_results": {"notes": ["The free electrons' plasma energy is 4.65 eV (5.2 across c and 3.3 along c). The plasmon is given for light polarised across c, where the crystal conducts best. That polarisation's ε₁ first rises through zero at 1.19 eV, but with an ε₂ of 39 that is too damped to count as a plasmon. The lowest zero that is sharp, or has little loss, is the plasmon at 12.91 eV.", "Up to 8 eV, the mean ε₂ of the transitions between bands has a local peak of 90 at 0.5 eV. For light polarised across c, the ε₂ of the transitions between bands is already over 1 at 0.3 eV, the lowest energy that is looked at, so no onset is given. A clear window, in which it stays under 1 just above the plasmon, is looked for only where the plasmon lies under 5 eV.", "At 633 nm, depending on the polarisation, it reflects 64% across c and 58% along c, a contrast of 6 points.", "The absorption of a small sphere of it in water has no strong, clear peak between 0.5 and 5 eV, but rises to 60 μm² per μm³ by 5 eV. The sphere's plasmon needs ε₁ near −3.5 and a small ε₂.", "From 0.3 eV, the lowest energy that is looked at, to 0.55 eV, ε₁ is negative for one polarisation and positive for another, and that is the widest of several such stretches. But to count as hyperbolic it has to be larger in size than ε₂ in both, and no such range is 0.05 eV wide. Within that stretch it comes nearest at 0.36 eV, where ε is −106 + 105i across c and 45 + 147i along c."]}, "run_times": {"this_property": ["r²SCAN single point with independent-particle optics (4 atoms, 1,350 k-points, 57 bands, k·p interpolation between the k-points): 46 s on 4 vCPUs (AMD EPYC)."]}}